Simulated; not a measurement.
{"formula": "Au5Ga2Sn2", "space_group": "C2/m", "property": "orbital make-up of the electronic states", "method": {"name": "r²SCAN, with Löwdin's projections of the states", "program": "our DFT code", "known_error": "In our tests on 61 crystals, our DFT code and VASP agreed within 0.05 eV on a centre and 1 point on a share nine times in ten, but another choice of orbitals often changes a share by 10 to 60% of itself, and typically moves a centre by 0.1 eV, or by 0.3 for an early metal's d and 0.7 for a metal's p."}, "notes": ["Our DFT code projects the states on free atoms' orbitals, made orthogonal by Löwdin's method, and our own script averages over energy, so counts and shares are approximate.", "A shell's centre is the mean energy of the middle 80% of its filled states, over all its element's atoms, and its marks are the means around their 10% and 90% points. Its count includes its share of the bonds, so a formally empty shell has one too.", "Energies are from the Fermi level, and states are counted down to −12 eV, or −17 for Ga 4s, Ga 4p, Sn 5s and Sn 5p. A shell may have gaps between its marks, so its centre is a mean and needn't be a level. Weight in a distant band can pull a mark far out, and the centre too.", "Densities of states are of both spins, and are converged to about 5%, except beside narrow peaks and in dips. Those at the Fermi level are averaged over about 0.1 eV, so beside a steep edge they take in its tail.", "The rest of the states lies in shells that aren't named, such as most elements' outer s, or in no orbital, as between the atoms. Most metals' empty p shells aren't projected on, so their neighbours' counts and shares take in part of that weight.", "These states are calculated without spin–orbit coupling, which would split Au 5d and Sn 5p."], "values": {"filled_shells": {"Au 5d": {"electrons_per_atom": 9.6, "centre_eV": -4.86, "lower_mark_eV": -6.3, "upper_mark_eV": -3.3}, "Ga 4s": {"electrons_per_atom": 1.4, "centre_eV": -6.4, "lower_mark_eV": -9.2, "upper_mark_eV": -1.1}, "Ga 4p": {"electrons_per_atom": 2.2, "centre_eV": -3.74, "lower_mark_eV": -7.5, "upper_mark_eV": -0.6}, "Sn 5s": {"electrons_per_atom": 1.7, "centre_eV": -6.93, "lower_mark_eV": -9.9, "upper_mark_eV": -1.5}, "Sn 5p": {"electrons_per_atom": 2.5, "centre_eV": -3.62, "lower_mark_eV": -7.4, "upper_mark_eV": -0.5}}, "states_at_the_fermi_level_per_eV_per_atom": 0.39, "mean_states_per_eV_per_atom_in_ranges_from_the_fermi_level": {"−1.5 to 0 eV": 0.37, "−0.3 to 0 eV": 0.36, "0 to 0.3 eV": 0.39, "0 to 1.5 eV": 0.32}, "shares_at_the_fermi_level_percent": {"Sn 5p": 33, "Ga 4p": 26, "Au 5d": 14, "Ga 4s": 7, "Sn 5s": 5, "the rest": 17}, "states_at_the_fermi_level_per_eV_per_atom_of_its_element": {"Au 5d": 0.095, "Ga 4s": 0.12, "Ga 4p": 0.45, "Sn 5s": 0.081, "Sn 5p": 0.57}}, "structure": {"cell": {"a": 12.981, "b": 4.459, "c": 8.488, "beta": 127.53}, "sites": [["Au", "2a", 0, 0, 0], ["Au", "4i", 0.1146, 0, 0.6995], ["Au", "4i", 0.3568, 0, 0.7392], ["Ga", "4i", 0.1265, 0, 0.4026], ["Sn", "4i", 0.3706, 0, 0.0864]], "relaxed_in": "r²SCAN", "starting_structure": "a calculated one from the Alexandria database"}, "ground_state": {"method": "r²SCAN", "program": "our DFT code", "energy_above_hull_meV_per_atom": 76, "magnetic_order": "none"}, "notes_on_the_results": {"notes": ["Within 1.5 eV of the Fermi level the density of states, per eV and atom and averaged over about 0.1 eV, is highest (0.42) at −0.65 eV. Within 1.5 eV of the Fermi level it is lowest (0.25) at +1.45 eV.", "The remaining notes are on the crystal's structure and ground state.", "Another structure of this formula, one from Alexandria in space group C2/m too but with its atoms arranged differently, lies 54 meV per atom below the crystal."]}, "run_times": {"this_property": ["Our DFT code, r²SCAN single point with density of states (9 atoms, 9×9×9 k-mesh, 17×17×17 k-mesh for the density of states): 70 s on 16 vCPUs (AMD EPYC)."]}}